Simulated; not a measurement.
{"formula": "YbNi4P2", "space_group": "P4_2/mnm", "property": "plasma frequency and Fermi velocity", "method": {"name": "r²SCAN", "program": "The DFT code and BoltzTraP2 26.3.1", "known_error": "In our tests on 28 metals, its plasma frequencies missed the measured ones by 13% in the median and were mostly too high, most of all in the magnets Fe and FeSn, at 1.7 and 2.6 times the measured."}, "notes": ["BoltzTraP2 interpolated the bands from 1946 irreducible k-points. The sums over the Fermi surface are at 300 K, without spin–orbit coupling. The plasma frequency is Drude's, unscreened. All electrons are taken to have one mean free path λ, which isn't calculated. Correlations that make electrons heavier are left out.", "The remaining notes are on the crystal's structure and ground state.", "r²SCAN binds trivalent Yb too weakly, by about 0.6 eV for each Yb atom beyond its usual error, and divalent YbCl₂ by 0.4, in our tests against measurement. It also puts Yb's filled 4f levels too high, which narrows the gap of a compound of divalent Yb or closes it."], "caution": "The crystal's structure or ground state is in some doubt; see the notes after the results.", "structure": {"cell": {"a": 7.039, "c": 3.541}, "sites": [["Yb", "2a", 0, 0, 0], ["Ni", "8i", 0.1644, 0.5831, 0], ["P", "4f", 0.2784, 0.2784, 0]], "relaxed_in": "r²SCAN", "starting_structure": "a measured one from the Crystallography Open Database"}, "values": {"plasma_frequency_eV": 3.09, "rms_fermi_velocity_1e5_m_per_s": 2.38, "resistivity_times_mean_free_path_1e-16_ohm_m2": 13.7, "lowest_plasma_frequency_eV": 2.87, "highest_plasma_frequency_eV": 3.49, "resistivity_times_mean_free_path_along_best_axis_1e-16_ohm_m2": 11.6, "resistivity_times_mean_free_path_along_worst_axis_1e-16_ohm_m2": 15.0}, "ground_state": {"method": "r²SCAN", "program": "dft", "energy_above_hull_meV_per_atom": 0, "magnetic_order": "none"}, "notes_on_the_results": {"notes": ["The plasma frequency is 2.87 eV in the ab plane and 3.49 along c, with a root mean square of 3.09. On their own k-mesh, these sums have 0.81 states per eV and atom at the Fermi level.", "The resistivity times λ is 15.0 × 10⁻¹⁶ Ω m² in the ab plane and 11.6 along c, with a harmonic mean of 13.7.", "The remaining notes are on the crystal's structure and ground state.", "Spin–orbit coupling takes the ground state's density of states at the Fermi level from 0.82 to 1.04 per eV per atom. So large a change may come from a sharp peak, and is then unreliable."]}, "run_times": {"this_property": ["r²SCAN single point with band energies (14 atoms, 252 k-points, bands at 54 k-points): 47 s on 4 vCPUs (AMD EPYC).", "r²SCAN single point with band energies, 11 runs (14 atoms, 252 k-points): from 21 s (bands at 130 k-points) to 61 s (bands at 649 k-points) on 16 vCPUs (AMD EPYC), summing to 7.2 min.", "BoltzTraP2, band interpolation and Boltzmann transport, 5 runs (14 atoms, 21 bands): from 7 s (130 irreducible k-points) to 47 s (1,946 irreducible k-points) on 4 vCPUs (AMD EPYC), summing to 82 s.", "Together these used 2.1 vCPU-hours."]}}